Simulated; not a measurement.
{"formula": "Sr5FeTi4O15", "space_group": "C2/m", "property": "effective masses", "method": {"name": "r²SCAN+U without spin–orbit coupling or phonons, as the bare bands' conductivity masses, averaged over each edge's carriers at 300 K", "program": "The DFT code and BoltzTraP2 26.3.1"}, "notes": ["A carrier's mass is the harmonic mean over directions.", "The distance to the next band is the least at one k-point, among the states within 0.1 eV of the edge.", "The masses are averaged over magnetic domains.", "The moments are held in their order, which a real crystal may have lost at 300 K. Another order, even of nearly the same energy, can halve or double a heavy mass.", "The calculated cell is nearly 10 copies of a smaller one. That folds the bands, so the next band can be the same one, brought from another wavevector.", "These masses can depend strongly on the U, and with the same U two codes differed by a quarter in one of our tests. Real carriers in such a crystal may hop as small polarons, which are left out.", "The remaining notes are on the crystal's structure and ground state.", "In our tests on oxides, the gap in r²SCAN with a U missed measured ones by 0.5 eV on average, and was about as often too wide as too narrow.", "r²SCAN+U can choose the wrong magnetic order, or give one to a crystal that really has none."], "caution": "Some of these results are doubtful; see the notes after them.", "values": {"electron_mass_mₑ": 8.5, "electron_masses_by_direction_mₑ": {"at 15° from a": 3.7, "along b": 24, "at 15° from the normal to the ab plane": 24}, "electron_density_of_states_mass_mₑ": 6.8, "effective_density_of_conduction_states_at_300_K_per_cm3": 4.4e+20, "distance_to_the_next_conduction_band_of_its_spin_eV": 1.37, "hole_mass_mₑ": 2.5, "hole_masses_by_direction_mₑ": {"at 20° from the normal to the ab plane": 1.7, "along b": 1.8, "at 20° from a": 18}, "hole_density_of_states_mass_mₑ": 4.1, "effective_density_of_valence_states_at_300_K_per_cm3": 2.1e+20, "distance_to_the_next_valence_band_of_its_spin_eV": 0.01}, "structure": {"cell": {"a": 16.477, "b": 5.535, "c": 6.76, "beta": 105.37}, "sites": [["Sr", "2a", 0, 0, 0], ["Sr", "4i", 0.1983, 0, 0.7963], ["Sr", "4i", 0.4014, 0, 0.5997], ["Fe", "2c", 0, 0, 0.5], ["Ti", "4i", 0.2012, 0, 0.296], ["Ti", "4i", 0.4018, 0, 0.1021], ["O", "2b", 0, 0.5, 0], ["O", "4f", 0.25, 0.25, 0.5], ["O", "4i", 0.0949, 0, 0.4053], ["O", "4i", 0.297, 0, 0.1944], ["O", "8j", 0.0518, 0.2528, 0.703], ["O", "8j", 0.1486, 0.2497, 0.1041]], "relaxed_in": "r²SCAN+U (U = 2.5 eV on Fe and 1.4 eV on Ti)", "starting_structure": "a calculated one from the Alexandria database"}, "ground_state": {"method": "r²SCAN+U", "program": "dft", "energy_above_hull_meV_per_atom": 17, "magnetic_order": "antiferromagnetic"}, "notes_on_the_results": {"notes": ["The gap of these bands, 0.73 eV, is well under HSE06's, 1.77, but HSE06 can overstate the gaps of such compounds, so either may be the nearer."], "on_the_method": {"known_error": "We have no test on magnets or on bands as narrow as its electrons', whose masses depend strongly on the functional and the U, and whose real carriers often hop as small polarons."}}, "run_times": {"this_property": ["r²SCAN+U single point with band energies, 9 runs (50 atoms, 72 k-points, spin-polarised): from 2.2 min (bands at 51 k-points) to 6.9 min (bands at 160 k-points) on 16 vCPUs (AMD EPYC), summing to 40 min.", "BoltzTraP2, band interpolation and Boltzmann transport (50 atoms, 16 bands, 569 irreducible k-points): 9 s on 4 vCPUs (Intel Xeon).", "Together these used 11 vCPU-hours."]}}